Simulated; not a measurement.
{"formula": "Y2RuGa", "space_group": "P4/mmm", "property": "relaxed structure and formation energy", "method": {"name": "r²SCAN", "program": "dft", "known_error": "On alloys and other crystals with few anions or none in our tests, it missed measured formation enthalpies by 0.05 eV per atom and volumes by 1.5% on average. Its competing phases and elements may have used any of our builds. Put on one zero, their energies agreed within 0.13 meV per atom in nine of ten, but about one magnetic run in fifty ended in another state."}, "notes": ["A learned potential took the relaxation's first steps, and DFT finished it. No distortion of lower symmetry was looked for, except any that an order of spins or orbitals brings, so the crystal may be unstable against one.", "The hull is built from a list of measured and predicted phases of these elements, in the same method. Most of those were relaxed by a learned potential and then loosely by DFT, which in a few left the potential's cell as it was.", "In our tests the cohesive energies of 22 transition metals missed by 0.4 eV per atom on average, and a compound carries its elements' errors in proportion.", "The states at the Fermi level are averaged over about 0.1 eV.", "The formation energy is relative to hcp Y (ferromagnetic in r²SCAN, unlike the real metal; the moments lower that metal by about 40 meV per Y atom), hcp Ru and α-Ga."], "values": {"formation_energy_eV_per_atom": -0.487, "energy_above_hull_meV_per_atom": 83, "cohesive_energy_eV_per_atom": 4.83, "band_gap_eV": 0.0, "states_at_fermi_level_per_eV_per_atom": 0.43, "unenhanced_sommerfeld_coefficient_mJ_per_K2_per_mol_of_atoms": 1.02, "density_g_per_cm3": 6.87, "volume_Å3_per_atom": 21.06, "magnetic_order": "none", "dimensions_of_bonding": 3, "is_polar": false, "nearest_neighbours_Å": {"Y–Ga": 3.01, "Y–Ru": 3.01}, "neighbours": {"Y": "4 Ru at 3.01 Å, 4 Ga at 3.01 Å and 6 Y (4 at 3.45 and 2 at 3.53 Å)", "Ru": "8 Y at 3.01 Å, 4 Ga at 3.45 Å and 2 Ru at 3.53 Å", "Ga": "8 Y at 3.01 Å and 4 Ru at 3.45 Å"}, "shortest_distances_of_other_pairs_Å": {"Ga–Ga": 3.53}, "lowest_mixture_of_other_formulas": [{"formula": "Y5Ru3Ga2", "space_group": "I2_13", "share_of_atoms": 0.833, "formation_energy_eV_per_atom": -0.531, "structure_is_by_analogy": true}, {"formula": "YGa", "space_group": "Cmcm", "share_of_atoms": 0.167, "formation_energy_eV_per_atom": -0.764, "structure_is_from": "the Materials Project"}], "energy_above_that_mixture_meV_per_atom": 83}, "structure": {"cell": {"a": 4.882, "c": 3.534}, "sites": [["Y", "2e", 0, 0.5, 0.5], ["Ru", "1a", 0, 0, 0], ["Ga", "1c", 0.5, 0.5, 0]], "relaxed_in": "r²SCAN", "before_relaxation": {"source": "a calculated one from the Alexandria database", "space_group": "P4/mmm", "cell": {"a": 4.908, "c": 3.547}, "sites": [["Y", "2e", 0, 0.5, 0.5], ["Ru", "1a", 0, 0, 0], ["Ga", "1c", 0.5, 0.5, 0]]}}, "notes_on_the_results": {"notes": ["Another structure of this formula, one built by analogy with a form of Ho₂RuGa, in space group P4/mmm too but with its atoms arranged differently, lies 42 meV per atom below the crystal. That structure has a formation energy of −0.528 eV per atom and 21.3 Å³ per atom, and is listed with 4 atoms in its primitive cell. On its own mesh of k-points, that structure's gap is zero in r²SCAN.", "No lower state came from starting with parallel or opposed spins."]}, "run_times": {"relaxation_and_ground_state": ["The learned potential PET-MAD, first guess at the structure, which DFT may not use (4 atoms): 13 s on 4 vCPUs (AMD EPYC).", "r²SCAN single point, 11 runs: from 5 s (4 atoms, 350 k-points, light settings) to 37 s (8 atoms, 192 k-points, spin-polarised, light settings) on 4 vCPUs (Intel Xeon), summing to 2.2 min.", "r²SCAN relaxation (4 atoms, 432 k-points, 5 steps): 10 s on 4 vCPUs (Intel Xeon).", "r²SCAN relaxation (4 atoms, 2,560 k-points, 4 steps): 9 s on 16 vCPUs (Intel Xeon).", "r²SCAN single point with band energies (4 atoms, 504 k-points, bands at 249 k-points): 5 s on 4 vCPUs (AMD EPYC).", "Together these used 13 vCPU-minutes."]}}